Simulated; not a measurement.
{"material": "β-Al₀.₅In₀.₅GaO₃/β-Al₁.₂₅In₀.₅Ga₀.₂₅O₃ on β-Ga₂O₃(001)", "family": "junctions of β-Ga₂O₃'s alloys", "design": {"substrate": "beta-Ga2O3", "face": "001", "first": "beta-Al0.5In0.5GaO3", "second": "beta-Al1.25In0.5Ga0.25O3"}, "junction": "β-Al₀.₅In₀.₅GaO₃/β-Al₁.₂₅In₀.₅Ga₀.₂₅O₃ on β-Ga₂O₃(001)", "structure": "β-gallia", "substrate": "β-Ga₂O₃", "face": "(001)", "method": {"program": "dft", "version": "0.2.0 for most permittivities and relaxations of superlattices", "settings": "PAW at 520 eV. Each layer is relaxed in r²SCAN as a strained bulk crystal. Its band edges are those of a dielectric-dependent hybrid, which is PBE0 with its share of exact exchange set once to the inverse of the layer's electronic permittivity in r²SCAN. r²SCAN adds the shifts from a finer k-mesh and from spin–orbit coupling. The potentials at the atoms of an r²SCAN superlattice line up the two layers, whose middles are held while the interfaces relax, and the barriers are the mean of its two interfaces'."}, "check_against_measurements": {"summary": "The barrier for electrons was compared with 10 measured junctions of β-(Al,Ga)₂O₃ on β-Ga₂O₃ (Bhuiyan et al., 2020, 2021 and 2023; Wakabayashi et al., 2018), each a valence offset from photoemission plus measured gaps, with up to 52% Al, which was rounded to eighths. Its mean error was 0.07 eV in a value and 0.12 eV in a change between two junctions, but nine of the ten come from one laboratory and are uncertain by 0.15 to 0.2 eV, and four are on (100), which isn't offered here since its calculated value depends by up to 0.2 eV on where the alloy's cell is cut. The barrier for holes, on which the type of alignment rests, failed its check, and the face's effect, alloys with In or more Al, other substrates and the gaps are unchecked.", "properties": {"barrier for electrons": {"bar": "met", "least_change_taken_as_resolved": "0.2 eV"}}, "failed": {"barrier for holes": "an error in a change of 0.133 eV, against a bar of 0.06 and 0.125 for predicting no change"}}, "warnings": "An alloy is one small ordered cell, the interfaces are undoped, and the atoms don't vibrate. Whether a layer could be grown, or would relax its strain, separate or take another structure, is untested.", "definitions": "The barrier for electrons is the second layer's conduction edge less the first's, and that for holes is the first's valence edge less the second's. Of the four methods, the last is the result, and the only one that the check against measurements speaks of. The substrate only sets the lattice in the plane. Strain is positive under tension, against a lattice that in an alloy is interpolated linearly between calculated ones.", "barriers_from_the_first_layer_into_the_second_eV": {"r²SCAN": {"electrons": 0.391, "holes": 0.129}, "HSE06": {"electrons": 0.352, "holes": 0.167}, "dielectric-dependent hybrid": {"electrons": 0.439, "holes": 0.343}, "that hybrid with spin–orbit coupling": {"electrons": 0.439, "holes": 0.343}}, "calculated_alignment": "straddling (type I)", "layers": [{"material": "β-Al₀.₅In₀.₅GaO₃", "is_an_ordered_model_of_an_alloy": true, "strains_along_the_cell_vectors_in_the_plane_percent": [-2.02, -1.97], "principal_strains_in_the_plane_percent": [-2.02, -1.97], "strain_along_the_growth_percent": 1.73, "mean_bonds_A": {"In–O": 2.13, "Al–O": 1.955, "Ga–O in tetrahedra": 1.841}, "electronic_permittivity_r2scan": 3.63, "share_of_exact_exchange": 0.276, "orbitals_of_the_edges_r2scan": {"valence": {"O 2p": 0.984, "Ga 3d": 0.01}, "conduction": {"O 2s": 0.281, "O 2p": 0.089, "In 5s": 0.232, "In 5p": 0.013, "Al 3s": 0.072, "Ga 4s": 0.302, "Ga 4p": 0.009}}, "gap_eV": {"r²SCAN": 2.763, "HSE06": 3.837, "dielectric-dependent hybrid": 4.813, "that hybrid with spin–orbit coupling": 4.815}, "structure_before_relaxing_A": {"symbols": ["O", "O", "O", "O", "O", "O", "O", "O", "O", "O", "O", "O", "In", "Al", "In", "Al", "Ga", "Ga", "Ga", "Ga"], "cell": [[12.254, 0.0, 0.0], [0.0, 3.039, 0.0], [-1.325409, 0.0, 5.788433]], "positions": [[1.876115, 0.0, 0.636728], [8.003115, 1.5195, 0.636728], [5.737354, 0.0, 1.487627], [11.864354, 1.5195, 1.487627], [9.554854, 0.0, 2.529545], [3.427854, 1.5195, 2.529545], [1.373737, 0.0, 3.258888], [7.500737, 1.5195, 3.258888], [5.191237, 0.0, 4.300806], [-0.935763, 1.5195, 4.300806], [9.052476, 0.0, 5.151705], [2.925476, 1.5195, 5.151705], [7.671462, 0.0, 1.817568], [1.544462, 1.5195, 1.817568], [3.257129, 0.0, 3.970865], [9.384129, 1.5195, 3.970865], [10.879431, 0.0, 1.186629], [4.752431, 1.5195, 1.186629], [0.04916, 0.0, 4.601804], [6.17616, 1.5195, 4.601804]]}, "structure_after_relaxing_A": {"symbols": ["O", "O", "O", "O", "O", "O", "O", "O", "O", "O", "O", "O", "In", "Al", "In", "Al", "Ga", "Ga", "Ga", "Ga"], "cell": [[12.254, 0.0, 0.0], [0.0, 3.039, 0.0], [-1.319117, 0.0, 5.817896]], "positions": [[1.738834, -0.0, 0.640081], [8.173853, 1.5195, 0.595891], [5.606272, -0.0, 1.463696], [11.862342, 1.5195, 1.456907], [9.720097, 0.0, 2.680736], [3.267965, 1.5195, 2.35381], [1.214786, -0.0, 3.13716], [7.666918, 1.5195, 3.464086], [5.328612, 0.0, 4.3542], [-0.927459, 1.5195, 4.360989], [9.19605, 0.0, 5.177815], [2.76103, 1.5195, 5.222005], [7.685194, -0.0, 1.931999], [1.407566, 1.5195, 1.752576], [3.249689, 0.0, 3.885897], [9.527317, 1.5195, 4.06532], [10.880198, -0.0, 1.184404], [4.627253, 1.5195, 1.117411], [0.054685, 0.0, 4.633492], [6.307631, 1.5195, 4.700485]]}}, {"material": "β-Al₁.₂₅In₀.₅Ga₀.₂₅O₃", "is_an_ordered_model_of_an_alloy": true, "strains_along_the_cell_vectors_in_the_plane_percent": [-0.69, -0.43], "principal_strains_in_the_plane_percent": [-0.69, -0.43], "strain_along_the_growth_percent": 0.92, "mean_bonds_A": {"In–O": 2.135, "Al–O": 1.969, "Al–O in tetrahedra": 1.781, "Ga–O in tetrahedra": 1.822}, "electronic_permittivity_r2scan": 3.32, "share_of_exact_exchange": 0.301, "orbitals_of_the_edges_r2scan": {"valence": {"O 2p": 0.969, "Al 3p": 0.018}, "conduction": {"O 2s": 0.272, "O 2p": 0.116, "In 5s": 0.272, "In 5p": 0.021, "Al 3s": 0.169, "Al 3p": 0.009, "Ga 4s": 0.139}}, "gap_eV": {"r²SCAN": 3.283, "HSE06": 4.355, "dielectric-dependent hybrid": 5.596, "that hybrid with spin–orbit coupling": 5.597}, "structure_before_relaxing_A": {"symbols": ["O", "O", "O", "O", "O", "O", "O", "O", "O", "O", "O", "O", "In", "Al", "In", "Al", "Al", "Al", "Al", "Ga"], "cell": [[12.254, 0.0, 0.0], [0.0, 3.039, 0.0], [-1.306911, 0.0, 5.666721]], "positions": [[1.87815, 0.0, 0.623339], [8.00515, 1.5195, 0.623339], [5.742108, 0.0, 1.456347], [11.869108, 1.5195, 1.456347], [9.562938, 0.0, 2.476357], [3.435938, 1.5195, 2.476357], [1.384151, 0.0, 3.190364], [7.511151, 1.5195, 3.190364], [5.204981, 0.0, 4.210374], [-0.922019, 1.5195, 4.210374], [9.068939, 0.0, 5.043382], [2.941939, 1.5195, 5.043382], [7.67727, 0.0, 1.77935], [1.55027, 1.5195, 1.77935], [3.269819, 0.0, 3.887371], [9.396819, 1.5195, 3.887371], [10.883223, 0.0, 1.161678], [4.756223, 1.5195, 1.161678], [0.063865, 0.0, 4.505043], [6.190865, 1.5195, 4.505043]]}, "structure_after_relaxing_A": {"symbols": ["O", "O", "O", "O", "O", "O", "O", "O", "O", "O", "O", "O", "In", "Al", "In", "Al", "Al", "Al", "Al", "Ga"], "cell": [[12.254, 0.0, 0.0], [0.0, 3.039, 0.0], [-1.25733, 0.0, 5.699802]], "positions": [[1.678451, -0.0, 0.550338], [8.138955, 1.5195, 0.585813], [5.563626, 0.0, 1.431339], [11.833098, 1.5195, 1.427798], [9.790646, -0.0, 2.593938], [3.294132, 1.5195, 2.249157], [1.210639, -0.0, 3.105833], [7.735974, 1.5195, 3.429571], [5.360716, 0.0, 4.21446], [-0.826198, 1.5195, 4.266295], [9.326272, -0.0, 5.14044], [2.916772, 1.5195, 5.178685], [7.698885, -0.0, 1.913306], [1.407946, 1.5195, 1.674383], [3.253232, 0.0, 3.8092], [9.605943, 1.5195, 4.008226], [10.952068, -0.0, 1.193914], [4.674655, 1.5195, 1.132131], [0.041026, -0.0, 4.501493], [6.309859, 1.5195, 4.591696]]}}], "superlattice": {"thicknesses_A": {"β-Al₀.₅In₀.₅GaO₃": 14.5, "β-Al₁.₂₅In₀.₅Ga₀.₂₅O₃": 14.2}, "atoms_held": [1, 4, 7, 10, 13, 16, 19, 21, 23, 25, 26, 28, 31, 34, 37, 39, 41, 44, 46, 48, 51, 53, 54, 56, 58, 60, 63, 66, 69, 72, 75, 78, 80, 82, 85, 88, 91, 93, 95, 98], "structure_before_relaxing_A": {"symbols": ["O", "O", "O", "O", "O", "O", "O", "O", "O", "O", "O", "O", "O", "O", "O", "O", "O", "O", "O", "O", "O", "O", "O", "O", "O", "O", "O", "O", "O", "O", "In", "In", "In", "Al", "Al", "Al", "In", "In", "Al", "Al", "Ga", "Ga", "Ga", "Ga", "Ga", "Ga", "Ga", "Ga", "Ga", "Ga", "O", "O", "O", "O", "O", "O", "O", "O", "O", "O", "O", "O", "O", "O", "O", "O", "O", "O", "O", "O", "O", "O", "O", "O", "O", "O", "O", "O", "O", "O", "In", "In", "Al", "Al", "In", "In", "In", "Al", "Al", "Al", "Al", "Al", "Al", "Al", "Al", "Al", "Al", "Ga", "Ga", "Ga"], "cell": [[12.254, 0.0, 0.0], [0.0, 3.039, 0.0], [5.812882, 0.0, 28.794245]], "positions": [[1.738834, 0.0, 0.640081], [12.673717, 0.0, 6.457977], [11.3546, 0.0, 12.275873], [8.173853, 1.5195, 0.595891], [6.854736, 1.5195, 6.413787], [5.535619, 1.5195, 12.231683], [5.606272, 0.0, 1.463696], [4.287155, 0.0, 7.281592], [2.968038, 0.0, 13.099488], [11.862342, 1.5195, 1.456907], [10.543225, 1.5195, 7.274803], [9.224108, 1.5195, 13.092699], [9.720097, 0.0, 2.680736], [8.40098, 0.0, 8.498632], [7.081863, 0.0, 14.316528], [3.267965, 1.5195, 2.35381], [1.948848, 1.5195, 8.171706], [12.883731, 1.5195, 13.989602], [1.214786, 0.0, 3.13716], [12.149669, 0.0, 8.955056], [7.666918, 1.5195, 3.464086], [6.347801, 1.5195, 9.281982], [5.328612, 0.0, 4.3542], [4.009495, 0.0, 10.172096], [11.326541, 1.5195, 4.360989], [10.007424, 1.5195, 10.178885], [9.19605, 0.0, 5.177815], [7.876933, 0.0, 10.995711], [2.76103, 1.5195, 5.222005], [13.695913, 1.5195, 11.039901], [7.685194, 0.0, 1.931999], [6.366077, 0.0, 7.749895], [5.04696, 0.0, 13.567791], [1.407566, 1.5195, 1.752576], [12.342449, 1.5195, 7.570472], [11.023332, 1.5195, 13.388368], [3.249689, 0.0, 3.885897], [14.184572, 0.0, 9.703793], [9.527317, 1.5195, 4.06532], [8.2082, 1.5195, 9.883216], [10.880198, 0.0, 1.184404], [9.561081, 0.0, 7.0023], [8.241964, 0.0, 12.820196], [4.627253, 1.5195, 1.117411], [3.308136, 1.5195, 6.935307], [14.243019, 1.5195, 12.753203], [12.308685, 0.0, 4.633492], [10.989568, 0.0, 10.451388], [6.307631, 1.5195, 4.700485], [4.988514, 1.5195, 10.518381], [10.005994, 0.0, 17.944979], [8.748664, 0.0, 23.644781], [4.212498, 1.5195, 17.980454], [15.209168, 1.5195, 23.680256], [13.891169, 0.0, 18.82598], [12.633839, 0.0, 24.525782], [7.906641, 1.5195, 18.822439], [6.649311, 1.5195, 24.522241], [5.864189, 0.0, 19.988579], [16.860859, 0.0, 25.688381], [11.621675, 1.5195, 19.643798], [10.364345, 1.5195, 25.3436], [10.795512, 0.0, 14.800672], [9.538182, 0.0, 20.500474], [8.280852, 0.0, 26.200276], [5.066847, 1.5195, 15.12441], [16.063517, 1.5195, 20.824212], [14.806187, 1.5195, 26.524014], [14.945589, 0.0, 15.909299], [13.688259, 0.0, 21.609101], [12.430929, 0.0, 27.308903], [8.758675, 1.5195, 15.961134], [7.501345, 1.5195, 21.660936], [6.244015, 1.5195, 27.360738], [6.657145, 0.0, 16.835279], [5.399815, 0.0, 22.535081], [16.396485, 0.0, 28.234883], [12.501645, 1.5195, 16.873524], [11.244315, 1.5195, 22.573326], [9.986985, 1.5195, 28.273128], [16.026428, 0.0, 19.307947], [14.769098, 0.0, 25.007749], [9.735489, 1.5195, 19.069024], [8.478159, 1.5195, 24.768826], [12.838105, 0.0, 15.504039], [11.580775, 0.0, 21.203841], [10.323445, 0.0, 26.903643], [6.936816, 1.5195, 15.703065], [5.679486, 1.5195, 21.402867], [16.676156, 1.5195, 27.102669], [7.025611, 0.0, 18.588555], [5.768281, 0.0, 24.288357], [13.002198, 1.5195, 18.526772], [11.744868, 1.5195, 24.226574], [9.625899, 0.0, 16.196332], [8.368569, 0.0, 21.896134], [7.111239, 0.0, 27.595936], [3.640732, 1.5195, 16.286535], [14.637402, 1.5195, 21.986337], [13.380072, 1.5195, 27.686139]]}, "structure_after_relaxing_A": {"symbols": ["O", "O", "O", "O", "O", "O", "O", "O", "O", "O", "O", "O", "O", "O", "O", "O", "O", "O", "O", "O", "O", "O", "O", "O", "O", "O", "O", "O", "O", "O", "In", "In", "In", "Al", "Al", "Al", "In", "In", "Al", "Al", "Ga", "Ga", "Ga", "Ga", "Ga", "Ga", "Ga", "Ga", "Ga", "Ga", "O", "O", "O", "O", "O", "O", "O", "O", "O", "O", "O", "O", "O", "O", "O", "O", "O", "O", "O", "O", "O", "O", "O", "O", "O", "O", "O", "O", "O", "O", "In", "In", "Al", "Al", "In", "In", "In", "Al", "Al", "Al", "Al", "Al", "Al", "Al", "Al", "Al", "Al", "Ga", "Ga", "Ga"], "cell": [[12.254, 0.0, 0.0], [0.0, 3.039, 0.0], [5.812882, 0.0, 28.794245]], "positions": [[1.701628, 0.0, 0.586307], [12.673717, 0.0, 6.457977], [11.349993, -0.0, 12.28206], [8.184086, 1.5195, 0.625226], [6.854736, 1.5195, 6.413787], [5.550731, 1.5195, 12.2287], [5.615631, -0.0, 1.486534], [4.287155, 0.0, 7.281592], [2.980288, 0.0, 13.069106], [11.860778, 1.5195, 1.484296], [10.543225, 1.5195, 7.274803], [9.229662, 1.5195, 13.080666], [9.721932, -0.0, 2.697744], [8.40098, 0.0, 8.498632], [7.104045, 0.0, 14.315849], [3.260386, 1.5195, 2.33925], [1.948848, 1.5195, 8.171706], [12.870218, 1.5195, 13.989985], [1.216115, 0.0, 3.130256], [12.149669, 0.0, 8.955056], [7.671905, 1.5195, 3.47694], [6.347801, 1.5195, 9.281982], [5.325253, 0.0, 4.352362], [4.009495, 0.0, 10.172096], [11.32743, 1.5195, 4.368416], [10.007424, 1.5195, 10.178885], [9.19605, 0.0, 5.177815], [7.876871, 0.0, 10.991118], [2.76103, 1.5195, 5.222005], [13.688911, 1.5195, 11.040284], [7.690573, -0.0, 1.955476], [6.366077, 0.0, 7.749895], [5.06268, 0.0, 13.56545], [1.409676, 1.5195, 1.72427], [12.342449, 1.5195, 7.570472], [11.023655, 1.5195, 13.390244], [3.240738, -0.0, 3.882385], [14.184572, 0.0, 9.703793], [9.531459, 1.5195, 4.076441], [8.2082, 1.5195, 9.883216], [10.886418, -0.0, 1.214456], [9.561081, 0.0, 7.0023], [8.2473, 0.0, 12.811109], [4.642866, 1.5195, 1.13245], [3.308136, 1.5195, 6.935307], [14.239198, 1.5195, 12.75728], [12.308685, 0.0, 4.633492], [10.990626, -0.0, 10.454584], [6.307631, 1.5195, 4.700485], [4.987809, 1.5195, 10.519846], [9.999742, -0.0, 17.943744], [8.748664, 0.0, 23.644781], [4.197003, 1.5195, 17.972355], [15.209168, 1.5195, 23.680256], [13.891169, 0.0, 18.82598], [12.625078, -0.0, 24.544621], [7.906641, 1.5195, 18.822439], [6.643207, 1.5195, 24.525363], [5.864189, 0.0, 19.988579], [16.861781, 0.0, 25.684101], [11.621675, 1.5195, 19.643798], [10.365294, 1.5195, 25.336035], [10.799917, -0.0, 14.811504], [9.538182, 0.0, 20.500474], [8.277772, 0.0, 26.195163], [5.066052, 1.5195, 15.098182], [16.063517, 1.5195, 20.824212], [14.792588, 1.5195, 26.514146], [14.950192, 0.0, 15.890251], [13.688259, 0.0, 21.609101], [12.432215, -0.0, 27.374857], [8.749439, 1.5195, 15.95613], [7.501345, 1.5195, 21.660936], [6.252771, 1.5195, 27.387482], [6.643732, -0.0, 16.84043], [5.399815, 0.0, 22.535081], [16.362801, 0.0, 28.18146], [12.493935, 1.5195, 16.890912], [11.244315, 1.5195, 22.573326], [9.904411, 1.5195, 28.218934], [16.026428, 0.0, 19.307947], [14.762147, -0.0, 25.006507], [9.735489, 1.5195, 19.069024], [8.468532, 1.5195, 24.773804], [12.842116, -0.0, 15.533138], [11.580775, 0.0, 21.203841], [10.339217, 0.0, 26.875736], [6.925578, 1.5195, 15.707418], [5.679486, 1.5195, 21.402867], [16.687389, 1.5195, 27.077825], [7.025775, -0.0, 18.589176], [5.768281, 0.0, 24.288357], [13.00577, 1.5195, 18.535268], [11.744868, 1.5195, 24.226574], [9.618261, 0.0, 16.19156], [8.368569, 0.0, 21.896134], [7.134286, -0.0, 27.626724], [3.647794, 1.5195, 16.266074], [14.637402, 1.5195, 21.986337], [13.407799, 1.5195, 27.72576]]}}, "run_times": ["r²SCAN relaxation of a strained layer in the DFT code, 2 runs (20 atoms): 42 to 49 s each on 16 vCPUs (Intel Xeon).", "r²SCAN bands and permittivity of a strained layer in the DFT code, 2 runs (20 atoms): 69 to 275 s each on 16 vCPUs (AMD EPYC, Intel Xeon).", "r²SCAN, HSE06, dielectric-dependent hybrid and spin–orbit levels of a strained layer in the DFT code, 2 runs (20 atoms): 65 to 227 s each on 16 vCPUs (AMD EPYC, Intel Xeon).", "r²SCAN relaxation of the superlattice (100 atoms): 84 s on 16 vCPUs (AMD EPYC)."]}